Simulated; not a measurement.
{"formula": "Cs2LiVCl6", "space_group": "P-3m1", "property": "electric field gradients and quadrupole couplings", "method": {"name": "r²SCAN+U+rVV10 (U = 1 eV on V)", "program": "dft", "known_error": "In our tests on 74 crystals, none a known magnet or with a U, 83 quadrupole couplings lay typically 10% from the measured ones, but small ones can be far off, and in four salts with nearly degenerate d orbitals Fe's Mössbauer splittings were mostly 1.6 to 3 times too large."}, "notes": ["The gradients are for atoms at rest. Vzz is the tensor's principal value of largest size. A coupling is the size of eQVzz/h, for the isotope's tabulated quadrupole moment Q (Stone, IAEA, INDC(NDS)-0833, 2021).", "The gradients are those of the magnetic state, whose order, uneven filling of the orbitals or slight distortion can give a site a gradient or an asymmetry that the structure's symmetry forbids. Where it makes a site's atoms differ, the largest is given. An NQR line leaves out the hyperfine field of that order, which would split it.", "The remaining notes are on the crystal's structure and ground state.", "In our tests on five chlorides and bromides, the gap in r²SCAN with a U was up to 1.5 eV too narrow.", "r²SCAN+U+rVV10 can choose the wrong magnetic order, or give one to a crystal that really has none."], "caution": "The crystal's structure or ground state is in some doubt; see the notes after the results.", "structure": {"cell": {"a": 7.132, "c": 5.997}, "sites": [["Cs", "2d", "1/3", "2/3", 0.2432], ["Li", "1a", 0, 0, 0], ["V", "1b", 0, 0, 0.5], ["Cl", "6i", 0.157, 0.843, 0.7346]], "relaxed_in": "r²SCAN+U+rVV10 (U = 1 eV on V)", "starting_structure": "a calculated one, made by putting other elements into a structure from the Materials Project or the Crystallography Open Database and relaxing it with the learned potential PET-OMat"}, "values": {"sites": {"Cs": {"Vzz_1e21_V_per_m2": 3.31, "asymmetry": 0.29, "isotope": "133Cs", "quadrupole_coupling_size_MHz": 0.275, "highest_NQR_line_MHz": 0.058}, "Li": {"Vzz_1e21_V_per_m2": 0.039, "asymmetry": 0.0, "isotope": "7Li", "quadrupole_coupling_size_MHz": 0.038, "highest_NQR_line_MHz": 0.019}, "V": {"Vzz_1e21_V_per_m2": 7.33, "asymmetry": 0.53, "isotope": "51V", "quadrupole_coupling_size_MHz": 9.22, "highest_NQR_line_MHz": 1.92}, "Cl": {"Vzz_1e21_V_per_m2": 8.53, "asymmetry": 0.46, "Vzz_axis": "towards a neighbouring V", "isotope": "35Cl", "quadrupole_coupling_size_MHz": 16.9, "highest_NQR_line_MHz": 8.72}}}, "ground_state": {"method": "r²SCAN+U+rVV10", "program": "dft", "energy_above_hull_meV_per_atom": 0, "magnetic_order": "antiferromagnetic"}, "notes_on_the_results": {"notes": ["By Löwdin's projections, Cl's p orbital along the axis of Vzz holds 1.74 electrons, and the two across it 1.88 each on average. These counts move charge from anions to cations, so they compare only between sites with like neighbours, and to about 0.03 electron. In our tests an imbalance of under 0.2 electron followed the gradient poorly.", "The remaining notes are on the crystal's structure and ground state.", "The electrons with a U may settle in several states, and this is the lowest that a search found in this cell."]}, "run_times": {"this_property": ["r²SCAN+U+rVV10 single point with electric field gradients (20 atoms, 90 k-points, spin-polarised): 44 s on 16 vCPUs (AMD EPYC).", "r²SCAN+U+rVV10 single point (20 atoms, 90 k-points, spin-polarised): 54 s on 16 vCPUs (AMD EPYC).", "Together these used 26 vCPU-minutes."]}}